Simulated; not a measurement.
{"formula": "Li2BaPa2O7", "space_group": "I4/mmm", "property": "Bader charges", "method": {"name": "r²SCAN, with Bader's analysis of the density", "program": "our DFT code", "known_error": "In our tests on over 100 crystals, our DFT code's and VASP's mean charges of an element differed by 0.01 e in the median, and by about 0.3 e at most, in perchlorates, where our DFT code's match a calculation with all the electrons."}, "notes": ["Sites are numbered by element in the order of the structure's list, and are given only where an element's atoms differ by 0.05 e or more.", "A Bader charge is not an oxidation state: in a salt it's usually smaller, and in an alloy it also counts how the atoms share the space.", "Our own script averages the atoms' charges, and gives any maximum of the density on a bond between two like atoms of a non-metal or metalloid to those atoms.", "The values leave out spin–orbit coupling.", "The remaining notes are on the crystal's structure and ground state.", "Few compounds of Pa have been made, so a missing competing phase is likelier than usual.", "Where empty 5f levels set the gap, that in r²SCAN can be far narrower than a hybrid functional's, and we haven't tested it against measurement.", "With spin–orbit coupling a gap in r²SCAN is usually too narrow, so it needn't be nearer the real one than the gap without."], "values": {"mean_charges_e": {"Li": 0.91, "Ba": 1.6, "Pa": 2.93, "O": -1.33}, "charges_of_unlike_sites_e": {"O1": -1.3, "O2": -1.39, "O3": -1.3}, "mean_basin_volumes_Å3": {"Li": 3.7, "Ba": 23.1, "Pa": 15.8, "O": 16.8}}, "structure": {"cell": {"a": 4.348, "c": 19.028}, "sites": [["Li", "4d", 0, 0.5, 0.25], ["Ba", "2a", 0, 0, 0], ["Pa", "4e", 0, 0, 0.3824], ["O", "2b", 0, 0, 0.5], ["O", "4e", 0, 0, 0.2743], ["O", "8g", 0, 0.5, 0.1044]], "relaxed_in": "r²SCAN", "starting_structure": "a calculated one from the Alexandria database"}, "ground_state": {"method": "r²SCAN", "program": "our DFT code", "energy_above_hull_meV_per_atom": 56, "magnetic_order": "none"}, "run_times": {"this_property": ["Our DFT code, r²SCAN single point with Bader charges (12 atoms, 243 k-points): 30 s on 4 vCPUs (Intel Xeon)."]}}